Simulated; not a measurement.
{"formula": "Ag2TiTe3O12", "space_group": "C2/m", "property": "large polarons", "method": {"name": "r²SCAN, by Fröhlich's model and Feynman's solution of it, from the band masses, the Born charges and the vibrations at Γ", "program": "dft", "known_error": "In our tests on six simple semiconductors and halides, the electrons' coupling lay within 20% of the value that follows from measurements in five (listed by Devreese, arXiv:cond-mat/0004497) and was half of it in CuCl (whose measured phonon we took from memory), and holes, edges of d or f bands and compounds of Pb, Bi or Po weren't tested."}, "notes": ["Spin–orbit coupling is left out. Where an edge is made of the levels of Te, other than s levels, it can change that carrier's mass severalfold, and the other values change with the mass.", "Masses are in electron masses, at the polar phonons' energy from each band edge, and α is the Fröhlich coupling. The model leaves out short-range forces, which can trap a carrier whatever its α.", "Here k is in the reciprocal vectors of the cell that is given.", "The remaining notes are on the crystal's structure and ground state.", "r²SCAN puts Cu's and Ag's filled d levels too high, so such a compound's gap is typically 0.8 to 1.5 eV too narrow, and can close."], "caution": "Some of these results are doubtful; see the notes after them.", "structure": {"cell": {"a": 12.376, "b": 7.145, "c": 7.17, "beta": 124.85}, "sites": [["Ag", "4e", 0.25, 0.25, 0], ["Ti", "2c", 0, 0, 0.5], ["Te", "2a", 0, 0, 0], ["Te", "4f", 0.25, 0.25, 0.5], ["O", "4i", 0.0679, 0, 0.8225], ["O", "4i", 0.3215, 0, 0.5659], ["O", "8j", 0.1283, 0.1909, 0.5677], ["O", "8j", 0.1268, 0.1968, 0.1752]], "relaxed_in": "r²SCAN", "starting_structure": "a guess, made by putting other elements into another crystal's structure, and relaxing or resizing it with learned potentials"}, "values": {"electron_frohlich_coupling": 1.98, "electron_polaron_binding_meV": 125, "electron_polaron_mass_m_e": 0.73, "hole_frohlich_coupling": 4.4, "hole_polaron_binding_meV": 286, "hole_polaron_mass_m_e": null, "mean_longitudinal_polar_phonon_meV": 62}, "ground_state": {"method": "r²SCAN", "program": "dft", "energy_above_hull_meV_per_atom": 0, "magnetic_order": "none"}, "notes_on_the_results": {"notes": ["ε∞ is 4.15 and ε₀ is too large to be sure of, and 1/ε∞ − 1/ε₀, as a mean over directions, is 0.182. The longitudinal polar modes that screen most lie between 32 and 101 meV. One mean stands for them only roughly.", "Electrons, at Γ: the conductivity mass is 0.50, and α uses ⟨√m⟩² = 0.48. Summed over the polar modes, α is 1.98, and with a mean phonon of 61 meV the length √(ħ/2mω) is 11.3 Å. The polaron is bound by 125 meV, and its mass is 0.73.", "Holes, at the zone-boundary point k = (1, 0, 0): the conductivity mass is 1.9, and α uses ⟨√m⟩² = 2.3. Summed over the polar modes, α is 4.40, and with a mean phonon of 61 meV the length √(ħ/2mω) is 5.2 Å. The polaron is bound by 286 meV, and its mass is 8.2. With the band's anisotropy, the coupling adds to the polaron's mass, to first order, as α = 6.06 would in a round band. By direction and band, the masses run from about 0.70 to 8.3 or more, so one mass stands for them only roughly. The polaron's mass counts as no value, since at so strong a coupling it rises steeply with any error in α, and the carrier may trap itself. Another valley at the zone-boundary point k = (0, 0, 0.5), 0.08 eV further from the gap, is left out.", "Each band within 0.12 eV of an edge is calculated out to 0.4 Å⁻¹ from it, and interpolated smoothly between the calculated directions. The conductivity mass is from the carriers' mean squared speed in those bands, by Boltzmann's weights. Their kT is set to two fifths of the phonons' energy, so that a parabolic band's current would be carried at that energy.", "For the coupling and the range of masses, a band is taken as a parabola in each direction, which understates α and the polaron's mass where it flattens further out. Where it doesn't reach the phonons' energy, the parabola is fitted where it comes nearest to that, and is rough. In the coupling, a split-off band counts by its Boltzmann factor at 300 K, or is left out if it's over 0.04 eV away and flat in some direction. A polaron's mass is the conductivity mass times the factor that Feynman's whole solution gives for the ellipsoid that best fits its band.", "The lowest vibration at Γ, at 9i cm⁻¹, is too near zero to tell whether the crystal would distort.", "With so narrow a calculated gap, ε∞ and a light band's mass can be far off, and the polarons' values with them."]}, "run_times": {"this_property": ["r²SCAN DFPT Γ-point phonons, permittivity and Born charges with their ground state (18 atoms, 72 k-points, further k-points of its own for the field's response): 85 s on 16 vCPUs (AMD EPYC).", "r²SCAN single point with band energies, 5 runs (18 atoms, 48 k-points): from 7 s (bands at 71 k-points) to 15 s (bands at 78 k-points) on 16 vCPUs, summing to 56 s.", "Together these used 38 vCPU-minutes."]}}